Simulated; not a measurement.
{"formula": "Au2Zn2Ga", "space_group": "Pmmn", "property": "optical response and colour of a metal", "method": {"name": "r²SCAN", "program": "dft", "known_error": "In our tests on 21 metals, its reflectance near 633 nm missed the measured one by 4 percentage points in the median, but by 19 to 28 in copper, TiN and AuAl₂, and in an earlier test by 38 in VN."}, "notes": ["The spectrum is that of independent particles, without local fields or spin–orbit coupling. The free electrons' damping isn't calculated, but taken as 0.1 eV. The transitions between bands are smeared by 0.1 eV, and their lifetimes, which would smooth peaks and dips, are left out.", "A reflectance is a flat surface's at normal incidence, and the colour is that of its mirror reflection in daylight. They and ε are means over polarisations. The film is free-standing and has that mean ε, and the sunlight is AM1.5G. The sphere is far smaller than the wavelength, and a value for a range is a mean over photon energy. The dip is the lowest clear local minimum from 390 to 750 nm, and its place is only rough.", "r²SCAN puts the filled d bands of Au too high, so any transitions from them begin too low, in a true metal by some tenths of an eV.", "The lowest plasmon is taken as the first energy at which ε₁ rises through zero with an ε₂ under 2, or under 5 if that zero is sharp. The strongest peak of energy loss can lie far higher. Over 8 eV ε₁ often grazes zero, so the plasmon can be many eV wide, and another zero could have counted. Its energy hasn't been tested against measurement."], "values": {"unscreened_plasma_energy_of_free_electrons_eV": 7.61, "least_unscreened_plasma_energy_over_polarisations_eV": 6.36, "polarisation_of_plasmon_and_onset": "along b", "lowest_plasmon_eV": 11.46, "interband_onset_eV": null, "reflectance_percent": {"450 nm": 62, "550 nm": 70, "633 nm": 79, "650 nm": 80}, "permittivity_at_633_nm": {"ε1": -18, "ε2": 11}, "dip_in_reflectance": {"wavelength_nm": 450, "reflectance_percent": 62}, "interband_ε2": {"0.5 eV": 88, "0.75 eV": 54, "1 eV": 41, "1.25 eV": 25, "1.5 eV": 17, "2 eV": 9.8, "3 eV": 11, "5 eV": 3.9}, "plasmonic_quality_−ε1/ε2_at_633_nm": 1.6, "colour_CIELAB": {"L*": 87, "a*": 4, "b*": 7, "C*": 8}, "sunlight_absorbed_by_an_opaque_piece_percent": 21, "daylight_through_a_10_nm_film_percent": 31, "width_of_hyperbolic_range_eV": 0.0, "absorption_of_a_small_sphere_in_water_um2_per_um3": {"400 to 700 nm": 16, "700 to 1350 nm": 1.9}, "mean_interband_ε2_from_800_to_2500_nm": 40}, "structure": {"origin_choice": 2, "cell": {"a": 4.342, "b": 4.406, "c": 9.161}, "sites": [["Au", "2a", 0.25, 0.25, 0.0268], ["Au", "2a", 0.25, 0.25, 0.657], ["Zn", "2b", 0.25, 0.75, 0.1853], ["Zn", "2b", 0.25, 0.75, 0.4998], ["Ga", "2b", 0.25, 0.75, 0.8097]], "relaxed_in": "r²SCAN", "starting_structure": "a calculated one from the Alexandria database"}, "ground_state": {"method": "r²SCAN", "program": "dft", "energy_above_hull_meV_per_atom": 40, "magnetic_order": "none"}, "notes_on_the_results": {"notes": ["The free electrons' plasma energy is 7.61 eV (7.8 along a, 8.5 along b and 6.4 along c). The plasmon is given for light polarised along b, where the crystal conducts best. With the transitions between bands, the lowest plasmon lies at 11.46 eV, where that polarisation's ε₁ rises through zero and ε₂, with the free electrons' part, is 1.5.", "Up to 8 eV, the mean ε₂ of the transitions between bands has a local peak of 12 at 2.8 eV. For light polarised along b, the ε₂ of the transitions between bands is already over 1 at 0.3 eV, the lowest energy that is looked at, so no onset is given. A clear window, in which it stays under 1 just above the plasmon, is looked for only where the plasmon lies under 5 eV.", "At 633 nm, by axis, ε is −20 + 11i along a, −22 + 9.1i along b and −12 + 12i along c. Depending on the polarisation, it reflects 81% along a, 85% along b and 71% along c, a contrast of 15 points by the unrounded values.", "The absorption of a small sphere of it in water has no strong, clear peak between 0.5 and 5 eV, but rises to 134 μm² per μm³ by 5 eV. The sphere's plasmon needs ε₁ near −3.5 and a small ε₂."]}, "run_times": {"this_property": ["r²SCAN single point with independent-particle optics (10 atoms, 360 k-points, 180-point k-mesh for the optics, 130 bands, k·p interpolation between the k-points): 2.0 min on 4 vCPUs (AMD EPYC)."]}}